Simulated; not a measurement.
{"formula": "Ag2UO2(SeO3)2", "space_group": "P2_1/c", "property": "relaxed structure and formation energy", "method": {"name": "r²SCAN", "program": "dft", "known_error": "On compounds of Pa to Cm in our tests, with or without rVV10, it missed over 50 measured formation enthalpies by 0.07 to 0.08 eV per atom and 147 volumes by 2.2% on average. Its competing phases and elements may have used any of our builds. Put on one zero, their energies agreed within 0.13 meV per atom in nine of ten, but about one magnetic run in fifty ended in another state."}, "notes": ["The values with spin–orbit coupling rest on a further run, with no atom moved. All the others leave it out. With Pa to Cm we haven't tested the coupling's effect on the formation energy against measurement, and it can differ much between functionals and between programs.", "The hull is built from a list of measured and predicted phases of these elements, in the same method. Most of those were relaxed by a learned potential and then loosely by DFT, which in a few left the potential's cell as it was.", "In our tests the cohesive energies of 22 transition metals missed by 0.4 eV per atom on average, and a compound carries its elements' errors in proportion.", "In our tests the cohesive energies of Th to Cm missed by up to 1 eV per atom.", "A label such as Ag1 counts that element's sites, in the structure's order.", "The formation energy is relative to fcc Ag, α-U, trigonal Se and O₂ molecules.", "Our list of phases has no other structure of this formula, so none was compared.", "Uranium has no stable isotope, so this crystal is radioactive.", "Where empty 5f levels set the gap, that in r²SCAN can be far narrower than a hybrid functional's, and we haven't tested it against measurement.", "With spin–orbit coupling a gap in r²SCAN is usually too narrow, so it needn't be nearer the real one than the gap without."], "caution": "Some of these results are doubtful; see the notes after them.", "values": {"formation_energy_eV_per_atom": -1.452, "energy_above_hull_meV_per_atom": 0, "cohesive_energy_eV_per_atom": 4.45, "band_gap_eV": 1.66, "gap_is_direct": true, "least_direct_gap_eV": 1.66, "density_g_per_cm3": 6.01, "volume_Å3_per_atom": 15.73, "magnetic_order": "none", "formation_energy_with_spin_orbit_eV_per_atom": -1.457, "band_gap_with_spin_orbit_eV": 1.42, "least_direct_gap_with_spin_orbit_eV": 1.42, "dimensions_of_bonding": 3, "is_polar": false, "nearest_neighbours_Å": {"Se–O": 1.69, "U–O": 1.79, "Ag–O": 2.26}, "neighbours": {"Ag1": "5 O at 2.31 to 2.82 Å [1 more O at 3.12 Å]", "Ag2": "5 O at 2.26 to 2.63 Å", "U": "7 O (2 at 1.79 and 5 at 2.38 to 2.46 Å, the nearest two 178° apart) [distorted UO₇ pentagonal bipyramid]", "Se1 and Se2": "3 O at 1.69 to 1.73 Å [SeO₃ trigonal pyramid]", "O1, O3, O4 and O7": "1 Se at 1.71 to 1.73 Å, 1 Ag at 2.26 to 2.49 Å and 1 U at 2.38 to 2.39 Å", "O2": "1 U at 1.79 Å", "O5": "1 Se at 1.69 Å and 3 Ag (1 at 2.31, 1 at 2.39 and 1 at 2.61 Å)", "O6": "1 Se at 1.70 Å, 1 U at 2.46 Å and 2 Ag at 2.63 and 2.67 Å", "O8": "1 U at 1.79 Å and 1 Ag at 2.82 Å"}, "shortest_distances_of_other_pairs_Å": {"Ag–Ag": 3.51, "Ag–U": 3.87}, "lowest_mixture_of_other_formulas": [{"formula": "UO2(SeO3)", "space_group": "P2_1/m", "share_of_atoms": 0.538, "formation_energy_eV_per_atom": -2.212, "structure_is_from": "the Materials Project"}, {"formula": "Ag2SeO3", "space_group": "P2_1/c", "share_of_atoms": 0.462, "formation_energy_eV_per_atom": -0.561, "structure_is_from": "the Materials Project"}], "energy_above_that_mixture_meV_per_atom": -2}, "structure": {"cell": {"a": 5.833, "b": 6.584, "c": 21.608, "beta": 99.77}, "sites": [["Ag", "4e", 0.2396, 0.1151, 0.3389], ["Ag", "4e", 0.2594, 0.5947, 0.0438], ["U", "4e", 0.2285, 0.0757, 0.1448], ["Se", "4e", 0.2439, 0.1557, 0.9756], ["Se", "4e", 0.2945, 0.5487, 0.2237], ["O", "4e", 0.0378, 0.6401, 0.5639], ["O", "4e", 0.0393, 0.6753, 0.3382], ["O", "4e", 0.1932, 0.2554, 0.5462], ["O", "4e", 0.1527, 0.7345, 0.6952], ["O", "4e", 0.3273, 0.1213, 0.4474], ["O", "4e", 0.3484, 0.0655, 0.6568], ["O", "4e", 0.424, 0.1306, 0.25], ["O", "4e", 0.4979, 0.5293, 0.63]], "relaxed_in": "r²SCAN", "before_relaxation": {"source": "a measured one from the Crystallography Open Database", "space_group": "P2_1/c", "cell": {"a": 5.855, "b": 6.505, "c": 21.281, "beta": 99.06}, "sites": [["Ag", "4e", 0.228, 0.0972, 0.3402], ["Ag", "4e", 0.2592, 0.6046, 0.0411], ["U", "4e", 0.2213, 0.09, 0.145], ["Se", "4e", 0.2367, 0.1543, 0.9764], ["Se", "4e", 0.3036, 0.5621, 0.2252], ["O", "4e", 0.0288, 0.6409, 0.5685], ["O", "4e", 0.0444, 0.6892, 0.3358], ["O", "4e", 0.1587, 0.2494, 0.5439], ["O", "4e", 0.1617, 0.7225, 0.6975], ["O", "4e", 0.3366, 0.1256, 0.4481], ["O", "4e", 0.3473, 0.0559, 0.657], ["O", "4e", 0.4162, 0.1417, 0.2508], ["O", "4e", 0.4879, 0.5052, 0.6267]]}}, "measured": ["Measured at an unlisted temperature: a = 5.855 Å, b = 6.505 Å, c = 21.281 Å and β = 99.06° (Inorganic Chemistry, 2002; COD 4317662). The relaxed volume is 2.2% larger. In the measured cell, the relaxed fractional coordinates put every atom within 0.21 Å of its measured place."], "notes_on_the_results": {"notes": ["DFT reaches this structure both by itself and after a learned potential has taken the relaxation's first steps. No distortion of lower symmetry was looked for, except any that an order of spins or orbitals brings, so the crystal may be unstable against one.", "Through its 5 O, Ag1 shares edges with 1 Ag and 1 Se, and corners with 1 Ag (Ag–O–Ag 140°), 4 U and 2 Se. Through its 5 O, Ag2 shares edges with 2 Ag, 1 U and 1 Se, and corners with 1 Ag (Ag–O–Ag 140°), 1 U and 3 Se. Through its 7 O, U shares an edge with 1 Ag, and corners with 5 Ag and 5 Se. Through its 3 O, Se1 shares an edge with 1 Ag, and corners with 3 Ag and 2 U. Through its 3 O, Se2 shares an edge with 1 Ag, and corners with 2 Ag and 3 U.", "The relaxed crystal is itself among the listed phases, one from the Materials Project, and the Materials Project or the COD lists a sample in its space group.", "No moments survive from a start with parallel spins.", "The band gap is direct, at a point near k = (0.08, 0, −0.08). The conduction bands are as low at a point near k = (0, 0.2, 0), to within 0.01 eV. Here k is in the reciprocal axes of the conventional cell.", "Its band edges weren't searched for again with spin–orbit coupling, so its gap with that may be too wide."]}, "run_times": {"relaxation_and_ground_state": ["The learned potential PET-OMat, first guess at the structure, which DFT may not use (52 atoms): 17 s on 4 vCPUs (Intel Xeon).", "r²SCAN single point, 4 runs (52 atoms): from 13 s (12 k-points) to 30 s (60 k-points) on 16 vCPUs (AMD EPYC), summing to 89 s.", "r²SCAN relaxation, 3 runs (52 atoms, 12 k-points): from 97 s (6 steps) to 5.5 min (20 steps) on 16 vCPUs (AMD EPYC), summing to 11 min.", "r²SCAN single point with band energies, 3 runs (52 atoms, 12 k-points): from 19 s (bands at 17 k-points) to 35 s (bands at 60 k-points) on 16 vCPUs (AMD EPYC), summing to 81 s.", "r²SCAN+SOC single point with band energies (52 atoms, 12 k-points, bands at 15 k-points): 78 s on 16 vCPUs (AMD EPYC).", "Together these used 4.1 vCPU-hours."]}}